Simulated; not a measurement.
{"formula": "TlBiCoF6", "space_group": "P3", "property": "effective masses", "method": {"name": "r²SCAN+U without spin–orbit coupling or phonons, as the bare bands' conductivity masses, averaged over each edge's carriers at 300 K", "program": "The DFT code and BoltzTraP2 26.3.1"}, "notes": ["A carrier's mass is the harmonic mean over directions.", "The distance to the next band is the least at one k-point, among the states within 0.1 eV of the edge.", "A density-of-states mass is that of one band with both spins which would hold as many carriers.", "Spin–orbit coupling on its heavy atoms can change the masses markedly.", "The moments are held in their order, which a real crystal may have lost at 300 K. Another order, even of nearly the same energy, can halve or double a heavy mass.", "These masses can depend strongly on the U, and with the same U two codes differed by a quarter in one of our tests. Real carriers in such a crystal may hop as small polarons, which are left out.", "The remaining notes are on the crystal's structure and ground state.", "In our tests on five chlorides and bromides, the gap in r²SCAN with a U was up to 1.5 eV too narrow. We have tested no fluoride, whose gap may be several eV too narrow.", "With spin–orbit coupling a gap in r²SCAN+U is usually too narrow, so it needn't be nearer the real one than the gap without.", "r²SCAN+U can choose the wrong magnetic order, or give one to a crystal that really has none."], "caution": "Some of these results are doubtful; see the notes after them.", "values": {"electron_mass_mₑ": 15, "electron_masses_by_direction_mₑ": {"in the ab plane": 13, "along c": 22}, "electron_density_of_states_mass_mₑ": 6.8, "effective_density_of_conduction_states_at_300_K_per_cm3": 4.5e+20, "conduction_bottom_at": "Γ", "distance_to_the_next_conduction_band_of_its_spin_eV": 0.11, "distance_to_the_conduction_bottom_of_the_other_spin_eV": 0.27, "hole_mass_mₑ": 7.2, "hole_masses_by_direction_mₑ": {"in the ab plane": 7.2, "along c": 7.3}, "hole_density_of_states_mass_mₑ": 7.4, "effective_density_of_valence_states_at_300_K_per_cm3": 5e+20, "valence_top_at": "M", "distance_to_the_next_valence_band_of_its_spin_eV": 0.02, "distance_to_the_valence_top_of_the_other_spin_eV": 0.26}, "structure": {"cell": {"a": 5.82, "c": 5.147}, "sites": [["Tl", "1a", 0, 0, 0], ["Bi", "1b", "1/3", "2/3", 0.4964], ["Co", "1c", "2/3", "1/3", 0.5907], ["F", "3d", 0.0204, 0.5763, 0.7852], ["F", "3d", 0.3453, 0.0655, 0.3862]], "relaxed_in": "r²SCAN+U (U = 2.3 eV on Co)", "starting_structure": "a calculated one from the Alexandria database"}, "ground_state": {"method": "r²SCAN+U", "program": "dft", "energy_above_hull_meV_per_atom": 72, "magnetic_order": "ferromagnetic", "kind_of_order_is_decided_in_this_method": false}, "notes_on_the_results": {"notes": ["HSE06 puts the conduction bottom at L, so the electrons' masses may differ from these.", "The remaining notes are on the crystal's structure and ground state.", "The magnetic order is undecided, since the lowest states are too close to rank with confidence.", "The gap depends on the order: in r²SCAN+U and on the same k-points, another state, with opposed spins and no net moment, has a gap that is 0.10 eV wider."], "on_the_method": {"known_error": "We have no test on magnets or on bands as narrow as its electrons' and holes', whose masses depend strongly on the functional and the U, and whose real carriers often hop as small polarons."}}, "run_times": {"this_property": ["r²SCAN+U single point with band energies, 4 runs (9 atoms, 384 k-points, spin-polarised): from 17 s (bands at 272 k-points) to 37 s (bands at 320 k-points) on 16 vCPUs, summing to 1.7 min.", "BoltzTraP2, band interpolation and Boltzmann transport (9 atoms, 6 bands, 301 irreducible k-points): 6 s on 4 vCPUs (AMD EPYC).", "Together these used 28 vCPU-minutes."]}}